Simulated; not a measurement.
{"material": "amorphous SiO₂/largely crystalline HfO₂ with an oxide layer of 75% Ca and 25% Ti", "family": "dipole layers between amorphous silica and largely crystalline hafnia", "design": {"dopant": "Ti", "codopant": "Ca", "share": 75}, "added_cations_1e14_per_cm2": {"Ca": 5.44, "Ti": 1.81}, "method": "Learned potentials made this structure. NEP89 quenched the two films, and PET-MAD relaxed them, and then, with every mass set to 25 u, melted the middle of the stack at 5000 K, held it at 3200 K for 4.5 ps, cooled it to 1400 K in 9 ps and then to 100 K, and relaxed it. r²SCAN at 500 eV (PAW, Γ point, dipole correction) then relaxed it for up to 12 steps, towards 0.12 eV/Å. Atoms tagged 0 stayed where the potentials put them, and those tagged 2 moved as one body. The undoped stacks' and crystalline oxides' values were calculated beforehand in the DFT code, with the same PAW files. A threshold shift is the vacuum step of a blank, which is the same stack with a layer of HfO₂, less this stack's.", "check_against_measurements": "This method missed its check: for six elements, differences between mean shifts were 0.32 V off, where 0.25 was allowed and predicting no change gives 0.44. That supports a large change's direction, and not its size. The other quantities are unchecked. No measured shift was compared for Ca. Measured with Ti alone, in other stacks: about +0.25 V for 1 nm of its oxide (Maeng et al., Applied Physics Letters 96, 082905, 2010).", "limits": "There is no silicon channel, gate metal or fixed charge, and the layer was put at the interface by hand. The potentials have no explicit long-range electrostatics. PET-MAD's energies favour large dipoles more than r²SCAN's do, so it probably exaggerates differences between layers. The slab's free faces can set its gap. The melt's height is fixed by an assumed volume for each oxide, which the added thickness mostly repeats.", "note": "This is one small glass. Its step scatters from glass to glass by 0.6 to 1.2 V, depending on the layer, so only the mean of many is a prediction. A state's shares are as the DFT code divides it among the atoms, and another division would give other shares.", "zero_of_the_shifts": "The blank only adds HfO₂ to HfO₂, which should shift nothing, yet its vacuum step lies 0.26 ± 0.05 V from that of the stack with no layer, for an unknown cause. So the zero of these shifts is unsure by about that much, and those from the blank were mostly more negative than the measured ones.", "threshold_shift_of_all_cells_V": {"mean": -0.563, "standard_error": 0.072, "cells": 128, "mean_from_the_stack_with_no_layer": -0.298}, "r2SCAN": {"vacuum_step_hafnia_less_silica_eV": 0.063, "slab_gap_eV": 3.41, "highest_filled_state_shares": {"O": 0.96, "Si": 0.01, "Hf": 0.03, "Ca": 0.0, "Ti": 0.0}, "lowest_empty_state_shares": {"O": 0.22, "Si": 0.01, "Hf": 0.04, "Ca": 0.0, "Ti": 0.73}, "threshold_shift_V": -1.969, "largest_force_left_eV_per_angstrom": 0.045, "dopants": {"Ca": {"effective_coordination_number": 4.64, "oxygen_bond_angstrom": 2.329, "share_of_its_oxygens_on_Si": 0.44, "share_of_its_oxygens_on_Hf": 0.74}, "Ti": {"effective_coordination_number": 5.17, "oxygen_bond_angstrom": 1.924, "share_of_its_oxygens_on_Si": 0.27, "share_of_its_oxygens_on_Hf": 0.82}}, "Si_O_Si_bridges": 41, "oxygens_on_one_Si": 14, "O_O_bonds": 0}, "structure_from_the_learned_potentials": {"cell_angstrom": [10.5, 10.5, 29.0], "elements": "O O O O O Si O Si O O O O Si O Si O Si O Si O O O O Si O Si Si Si O Si O O O Si O Si Si O Si Si O O Si O O Si O Si O O O O O O O Si Si O O O O Si O O O O O O Si O O Si O Hf O O O O Hf Hf O O Hf O O Hf O O Hf O Hf O O O O O Hf O Hf O O O O O O O Hf O O O Hf Hf Hf O O Hf O Hf Hf O O O Hf Hf Hf O O O O O O Hf Hf Hf O O Hf O O O O O O Hf Ca Ti O Ca Ca Ca O O Ca O O Ca O O O Ti O O", "tags": "000101110101011001100000000101101110000000101101110011000101111110111101122221211211221121212222121122221221211221121212221111222112111211111212111111111111111111", "positions_angstrom": [[1.98, 3.914, 8.104], [7.871, 2.614, 8.221], [5.545, 5.747, 6.726], [4.327, 7.614, 9.838], [4.013, 0.08, 6.145], [0.02, 10.055, 16.288], [3.611, 4.786, 10.669], [1.285, 5.082, 14.15], [9.98, 6.447, 5.344], [7.194, 2.509, 12.752], [4.756, 4.007, 8.493], [8.883, 10.105, 16.494], [0.583, 4.335, 8.833], [6.54, 8.948, 10.505], [3.499, 8.233, 11.107], [0.914, 9.46, 9.083], [7.845, 2.907, 6.606], [9.638, 1.37, 12.743], [1.953, 0.056, 9.734], [8.814, 4.104, 6.085], [8.344, 1.584, 5.771], [6.611, 7.559, 8.403], [1.002, 4.284, 5.69], [5.262, 9.753, 6.762], [1.362, 9.98, 6.569], [8.335, 0.04, 6.293], [10.143, 5.045, 6.184], [9.927, 0.568, 11.338], [5.351, 8.254, 6.138], [7.62, 5.242, 11.28], [0.508, 9.961, 17.857], [2.798, 0.661, 8.397], [10.309, 5.713, 13.994], [6.066, 9.312, 12.102], [0.576, 0.96, 15.649], [9.176, 7.733, 5.982], [5.084, 4.227, 6.924], [10.095, 8.07, 7.279], [2.203, 3.553, 6.516], [0.196, 9.522, 7.634], [6.27, 3.27, 6.356], [4.989, 9.603, 8.348], [5.684, 2.007, 12.261], [9.394, 0.018, 7.548], [8.834, 1.239, 10.287], [5.002, 4.167, 10.112], [2.123, 1.965, 6.21], [2.266, 5.461, 11.219], [7.148, 8.738, 13.091], [6.185, 5.231, 10.466], [6.756, 10.362, 6.633], [8.835, 9.25, 5.364], [2.383, 7.103, 11.397], [4.589, 8.553, 12.263], [10.26, 2.956, 9.006], [2.582, 0.539, 6.798], [6.294, 7.138, 6.855], [2.924, 9.687, 10.673], [7.734, 7.048, 6.174], [7.361, 5.426, 12.896], [8.366, 3.89, 10.625], [8.338, 1.791, 13.644], [8.544, 6.521, 10.908], [8.855, 2.731, 14.977], [0.957, 0.921, 10.701], [10.331, 5.324, 7.786], [5.395, 2.747, 10.797], [1.018, 5.107, 10.208], [8.758, 2.703, 9.596], [10.381, 4.578, 16.707], [3.7, 4.014, 6.107], [5.58, 8.449, 9.308], [4.132, 3.003, 17.514], [1.781, 7.351, 22.129], [5.278, 0.668, 23.656], [0.03, 0.982, 21.83], [5.277, 3.475, 23.594], [1.851, 7.436, 20.036], [8.781, 2.101, 22.124], [5.296, 1.159, 18.142], [5.56, 7.308, 15.0], [1.778, 0.669, 23.651], [3.332, 3.033, 19.441], [5.348, 7.234, 20.009], [5.282, 8.728, 23.602], [5.282, 7.352, 22.133], [6.922, 5.698, 17.009], [1.533, 2.318, 19.945], [3.531, 10.017, 23.228], [1.402, 10.123, 20.04], [0.032, 10.019, 23.226], [8.472, 7.052, 15.241], [3.53, 0.983, 21.836], [8.781, 5.916, 23.654], [5.276, 5.915, 23.656], [7.034, 8.76, 21.651], [7.846, 1.332, 16.534], [0.03, 6.235, 21.834], [7.278, 9.495, 19.585], [8.356, 4.876, 19.308], [1.779, 5.915, 23.649], [3.53, 6.236, 21.834], [1.777, 3.476, 23.589], [7.03, 6.236, 21.841], [5.299, 2.357, 19.973], [3.524, 3.505, 21.639], [0.028, 4.764, 23.218], [7.062, 8.3, 18.07], [0.03, 8.756, 21.648], [5.43, 4.382, 15.342], [0.091, 8.496, 19.415], [3.526, 4.765, 23.22], [5.279, 2.101, 22.127], [8.944, 2.255, 20.07], [4.525, 2.307, 13.272], [7.032, 10.018, 23.232], [3.336, 0.915, 18.656], [1.779, 2.1, 22.12], [7.261, 3.237, 19.49], [1.784, 8.726, 23.598], [8.779, 3.477, 23.592], [0.025, 3.506, 21.635], [3.282, 9.64, 19.623], [10.343, 6.651, 15.991], [10.493, 1.065, 19.284], [8.665, 7.554, 20.01], [7.028, 3.51, 21.641], [7.03, 0.986, 21.842], [8.782, 8.728, 23.606], [9.77, 2.081, 17.553], [4.116, 5.869, 17.354], [7.028, 4.766, 23.225], [6.787, 5.871, 14.856], [3.617, 6.503, 19.18], [5.702, 4.817, 19.162], [8.785, 0.669, 23.653], [7.089, 6.43, 18.932], [7.647, 0.67, 14.548], [5.303, 10.097, 19.576], [0.404, 8.631, 15.568], [9.236, 10.055, 19.75], [3.539, 8.759, 21.646], [5.943, 0.449, 16.431], [8.782, 7.355, 22.134], [8.744, 8.325, 9.806], [5.405, 4.518, 17.182], [2.497, 4.809, 19.266], [3.545, 7.483, 15.94], [3.643, 2.884, 15.053], [7.06, 9.01, 15.462], [6.72, 2.919, 17.508], [9.672, 9.489, 11.444], [0.118, 4.913, 19.144], [2.046, 4.933, 12.724], [1.398, 3.554, 14.79], [9.082, 7.509, 12.958], [1.876, 6.146, 15.255], [3.38, 8.298, 18.163], [5.843, 0.398, 12.005], [10.47, 2.892, 15.937], [7.308, 0.839, 18.617], [10.482, 7.036, 17.982]]}, "structure_after_r2SCAN": {"cell_angstrom": [10.5, 10.5, 29.0], "elements": "O O O O O Si O Si O O O O Si O Si O Si O Si O O O O Si O Si Si Si O Si O O O Si O Si Si O Si Si O O Si O O Si O Si O O O O O O O Si Si O O O O Si O O O O O O Si O O Si O Hf O O O O Hf Hf O O Hf O O Hf O O Hf O Hf O O O O O Hf O Hf O O O O O O O Hf O O O Hf Hf Hf O O Hf O Hf Hf O O O Hf Hf Hf O O O O O O Hf Hf Hf O O Hf O O O O O O Hf Ca Ti O Ca Ca Ca O O Ca O O Ca O O O Ti O O", "tags": "000101110101011001100000000101101110000000101101110011000101111110111101122221211211221121212222121122221221211221121212221111222112111211111212111111111111111111", "positions_angstrom": [[1.98, 3.914, 8.104], [7.871, 2.614, 8.221], [5.545, 5.747, 6.726], [4.28, 7.593, 9.786], [4.013, 0.08, 6.145], [-0.166, 9.829, 16.078], [3.621, 4.788, 10.662], [1.156, 4.886, 14.041], [9.98, 6.447, 5.344], [7.089, 2.444, 12.632], [4.756, 4.007, 8.493], [8.704, 9.898, 16.286], [0.583, 4.335, 8.833], [6.53, 8.86, 10.487], [3.471, 8.194, 11.08], [0.914, 9.46, 9.083], [7.845, 2.907, 6.606], [9.565, 1.337, 12.667], [1.952, 0.052, 9.737], [8.814, 4.104, 6.085], [8.344, 1.584, 5.771], [6.611, 7.559, 8.403], [1.002, 4.284, 5.69], [5.262, 9.753, 6.762], [1.362, 9.98, 6.569], [8.335, 0.04, 6.293], [10.143, 5.045, 6.184], [9.916, 0.521, 11.294], [5.351, 8.254, 6.138], [7.616, 5.184, 11.212], [0.318, 9.698, 17.645], [2.798, 0.661, 8.397], [10.187, 5.503, 13.822], [6.048, 9.239, 12.064], [0.42, 0.734, 15.465], [9.176, 7.733, 5.982], [5.084, 4.227, 6.924], [10.095, 8.07, 7.279], [2.203, 3.553, 6.516], [0.196, 9.522, 7.634], [6.27, 3.27, 6.356], [4.989, 9.603, 8.348], [5.604, 1.902, 12.143], [9.394, 0.018, 7.548], [8.846, 1.175, 10.209], [4.993, 4.144, 10.094], [2.123, 1.965, 6.21], [2.262, 5.425, 11.207], [7.121, 8.642, 13.041], [6.197, 5.193, 10.379], [6.756, 10.362, 6.633], [8.835, 9.25, 5.364], [2.365, 7.065, 11.399], [4.569, 8.494, 12.226], [10.26, 2.956, 9.006], [2.582, 0.539, 6.798], [6.294, 7.138, 6.855], [2.908, 9.656, 10.662], [7.734, 7.048, 6.174], [7.303, 5.307, 12.798], [8.373, 3.832, 10.61], [8.221, 1.706, 13.518], [8.54, 6.464, 10.864], [8.698, 2.626, 14.849], [0.955, 0.908, 10.701], [10.331, 5.324, 7.786], [5.339, 2.694, 10.711], [1.012, 5.108, 10.194], [8.766, 2.662, 9.581], [10.258, 4.334, 16.566], [3.7, 4.014, 6.107], [5.553, 8.422, 9.294], [3.94, 2.774, 17.272], [1.572, 7.104, 21.88], [5.07, 0.421, 23.408], [-0.178, 0.735, 21.582], [5.069, 3.228, 23.346], [1.65, 7.202, 19.791], [8.573, 1.854, 21.875], [5.097, 0.913, 17.903], [5.414, 7.106, 14.827], [1.57, 0.422, 23.403], [3.131, 2.788, 19.197], [5.14, 6.99, 19.764], [5.073, 8.481, 23.354], [5.073, 7.105, 21.885], [6.757, 5.43, 16.812], [1.323, 2.094, 19.692], [3.323, 9.77, 22.98], [1.2, 9.896, 19.828], [-0.176, 9.772, 22.978], [8.318, 6.821, 15.124], [3.321, 0.736, 21.588], [8.572, 5.669, 23.405], [5.067, 5.668, 23.408], [6.826, 8.513, 21.403], [7.678, 1.14, 16.337], [-0.178, 5.988, 21.586], [7.071, 9.252, 19.351], [8.154, 4.633, 19.099], [1.57, 5.668, 23.401], [3.321, 5.988, 21.585], [1.568, 3.228, 23.341], [6.821, 5.989, 21.593], [5.092, 2.108, 19.73], [3.315, 3.258, 21.391], [-0.181, 4.517, 22.97], [6.86, 8.054, 17.829], [-0.179, 8.508, 21.4], [5.252, 4.164, 15.126], [-0.118, 8.258, 19.197], [3.318, 4.518, 22.972], [5.07, 1.854, 21.879], [8.736, 2.01, 19.83], [4.389, 2.102, 13.105], [6.823, 9.771, 22.984], [3.126, 0.68, 18.4], [1.57, 1.853, 21.872], [7.054, 2.998, 19.262], [1.575, 8.479, 23.349], [8.57, 3.23, 23.344], [-0.183, 3.259, 21.387], [3.074, 9.417, 19.39], [10.178, 6.428, 15.852], [10.289, 0.816, 19.075], [8.442, 7.318, 19.772], [6.82, 3.262, 21.393], [6.822, 0.739, 21.594], [8.573, 8.48, 23.357], [9.572, 1.839, 17.35], [3.944, 5.658, 17.127], [6.82, 4.519, 22.977], [6.628, 5.663, 14.712], [3.404, 6.274, 18.941], [5.508, 4.569, 18.934], [8.576, 0.422, 23.405], [6.896, 6.183, 18.718], [7.51, 0.552, 14.355], [5.098, 9.859, 19.341], [0.188, 8.409, 15.328], [9.025, 9.812, 19.525], [3.33, 8.512, 21.398], [5.755, 0.227, 16.189], [8.573, 7.108, 21.885], [8.722, 8.279, 9.794], [5.207, 4.283, 16.964], [2.314, 4.566, 19.016], [3.39, 7.306, 15.741], [3.471, 2.634, 14.879], [6.887, 8.78, 15.391], [6.524, 2.682, 17.28], [9.676, 9.444, 11.398], [-0.079, 4.586, 19.017], [2.027, 4.827, 12.674], [1.259, 3.342, 14.623], [9.046, 7.422, 12.943], [1.703, 5.94, 15.168], [3.179, 8.077, 17.928], [5.832, 0.311, 11.863], [10.328, 2.682, 15.786], [7.104, 0.59, 18.375], [10.264, 6.783, 17.806]]}, "run_times": ["melt and quench of 2 cells with the learned potential PET-MAD, 64 runs (162 atoms): 3,599 to 6,695 s each on 4 vCPUs (AMD EPYC, Intel Xeon).", "r²SCAN relaxation, 128 runs (162 atoms): 122 to 796 s each on 16 vCPUs (AMD EPYC, Intel Xeon).", "HSE06 single point, 4 runs (162 atoms): 448 to 781 s each on 16 vCPUs (AMD EPYC, Intel Xeon)."]}